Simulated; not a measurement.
{"formula": "La2Ni2Sn", "space_group": "C2/c", "property": "optical response and colour of a metal", "method": {"name": "r²SCAN", "program": "dft", "known_error": "In our tests on 21 metals, its reflectance near 633 nm missed the measured one by 4 percentage points in the median, but by 19 to 28 in copper, TiN and AuAl₂, and in an earlier test by 38 in VN."}, "notes": ["The spectrum is that of independent particles, without local fields or spin–orbit coupling. The free electrons' damping isn't calculated, but taken as 0.1 eV. The transitions between bands are smeared by 0.1 eV, and their lifetimes, which would smooth peaks and dips, are left out.", "A reflectance is a flat surface's at normal incidence, and the colour is that of its mirror reflection in daylight. They and ε are means over polarisations. The film is free-standing and has that mean ε, and the sunlight is AM1.5G. The sphere is far smaller than the wavelength, and a value for a range is a mean over photon energy.", "r²SCAN misplaces the f levels of La, so the transitions from or to them are unreliable.", "The lowest plasmon is taken as the first energy at which ε₁ rises through zero with an ε₂ under 2, or under 5 if that zero is sharp. The strongest peak of energy loss can lie far higher. Over 8 eV ε₁ often grazes zero, so the plasmon can be many eV wide, and another zero could have counted. Its energy hasn't been tested against measurement."], "caution": "The crystal's structure or ground state is in some doubt; see the notes after the results.", "values": {"unscreened_plasma_energy_of_free_electrons_eV": 1.82, "least_unscreened_plasma_energy_over_polarisations_eV": 1.47, "polarisation_of_plasmon_and_onset": "in the direction in which the crystal conducts best", "lowest_plasmon_eV": 12.65, "interband_onset_eV": null, "reflectance_percent": {"450 nm": 53, "550 nm": 54, "633 nm": 53, "650 nm": 54}, "permittivity_at_633_nm": {"ε1": 2.4, "ε2": 22}, "interband_ε2": {"0.5 eV": 68, "0.75 eV": 48, "1 eV": 39, "1.25 eV": 31, "1.5 eV": 26, "2 eV": 22, "3 eV": 14, "5 eV": 7.5}, "colour_CIELAB": {"L*": 78, "a*": -1, "b*": 1, "C*": 1}, "sunlight_absorbed_by_an_opaque_piece_percent": 43, "daylight_through_a_10_nm_film_percent": 21, "width_of_hyperbolic_range_eV": 0.0, "absorption_of_a_small_sphere_in_water_um2_per_um3": {"400 to 700 nm": 15, "700 to 1350 nm": 4.8}, "mean_interband_ε2_from_800_to_2500_nm": 41}, "structure": {"cell": {"a": 9.983, "b": 5.653, "c": 8.193, "beta": 105.83}, "sites": [["La", "8f", 0.148, 0.159, 0.1514], ["Ni", "8f", 0.1435, 0.3576, 0.4994], ["Sn", "4e", 0, 0.6561, 0.25]], "relaxed_in": "r²SCAN", "starting_structure": "a guess, made by putting other elements into a known structure and scaling its cell"}, "ground_state": {"method": "r²SCAN", "program": "dft", "energy_above_hull_meV_per_atom": 52, "magnetic_order": "none"}, "notes_on_the_results": {"notes": ["The free electrons' plasma energy is 1.82 eV (2.1 at 17° from c, 1.8 at 33° from a and 1.5 along b). The plasmon is given for light polarised in the direction in which the crystal conducts best. That polarisation's ε₁ first rises through zero at 0.25 eV, but with an ε₂ of 111 that is too damped to count as a plasmon. The lowest zero that is sharp, or has little loss, is the plasmon at 12.65 eV.", "For light polarised in the direction in which the crystal conducts best, the ε₂ of the transitions between bands is already over 1 at 0.3 eV, the lowest energy that is looked at, so no onset is given. A clear window, in which it stays under 1 just above the plasmon, is looked for only where the plasmon lies under 5 eV.", "At 633 nm, by axis, ε is −0.37 + 20i at 24° from a, 3.5 + 20i at 40° from c and 3.9 + 25i along b. Depending on the polarisation, the reflectance runs from 53 to 55%, a contrast of 2 points.", "The absorption of a small sphere of it in water has no strong, clear peak between 0.5 and 5 eV, but rises to 72 μm² per μm³ by 5 eV. The sphere's plasmon needs ε₁ near −3.5 and a small ε₂.", "From 0.86 eV to 2.65 eV, ε₁ is negative for one polarisation and positive for another. But to count as hyperbolic it has to be larger in size than ε₂ in both, and no such range is 0.05 eV wide. Within that stretch it comes nearest at 1.20 eV, where ε is −4.5 + 32i at 10° from c and 11 + 37i nearly perpendicular to the bc plane.", "The remaining notes are on the crystal's structure and ground state.", "Another structure of this formula, one built by analogy with a form of Pr₂Ni₂Sn, in space group Immm, lies 6 meV per atom below the crystal."]}, "run_times": {"this_property": ["r²SCAN single point with independent-particle optics (10 atoms, 300 k-points, 204 bands, k·p interpolation between the k-points): 2.3 min on 16 vCPUs (Intel Xeon)."]}}